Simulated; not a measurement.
{"formula": "ZnGeP2", "space_group": "I-42d", "property": "how the gap and the moments change with volume and pressure", "method": {"name": "a calculation under pressure, starting from the crystal as relaxed in rVV10", "program": "VASP 6.6.1", "run_in": "rVV10", "as_run": ["VASP calculated the response to pressure, in rVV10."], "in_general": "The crystal is held at 2% less and more volume, or 1% if its gap is narrow, with its shape and atoms relaxed, in the ground state's own method and magnetic order. The gap is that method's own, and not a hybrid's. No slope counts where the two sides differ widely, as when another band edge or spin state takes over. Our DFT code or VASP gives each cell's forces, stress, moments and levels. Our DFT code relaxes the atoms, and our own scripts do so for VASP, whose stress they correct for its cutoff. They also choose the cells and take differences."}, "structure": {"cell": {"a": 5.525, "c": 10.902}, "sites": [["Zn", "4a", 0, 0, 0], ["Ge", "4b", 0, 0, 0.5], ["P", "8d", 0.2523, 0.25, 0.125]], "relaxed_in": "rVV10", "starting_structure": "a measured one from the Crystallography Open Database"}, "values": {"gap's_slope_with_the_logarithm_of_the_volume_in_eV": -6.88, "gap's_slope_with_pressure_in_meV_per_GPa": 94.5, "least_direct_gap's_slope_with_the_logarithm_of_the_volume_in_eV": -6.88, "growth_of_the_moments_for_1%_more_volume_in_%": null, "bulk_modulus_under_hydrostatic_pressure_in_GPa": 73}, "notes_on_the_results": {"notes": ["VASP calculated the response to pressure, in rVV10.", "Under pressure: with 2% less and more volume (steps of 0.02 in ln V), and the shape and atoms relaxed, the pressure changes by +1.52 and −1.39 GPa, which is a bulk modulus of 72.8 GPa. Each 1% of volume changes a by 0.34% and c by 0.32%.", "The rVV10 gap changes by +139 meV when squeezed and by −136 meV when stretched, so dE/d ln V is −6.88 eV and dE/dP is 94.5 meV per GPa.", "The gap stays direct, so the least direct gap has the same slope."]}, "run_times": {"this_calculation": ["The learned potential PET-OMat, finite-difference Hessian to precondition DFT's relaxation, 5 runs (8 atoms): 9 to 13 s each on 4 vCPUs (AMD EPYC), summing to 55 s.", "VASP, rVV10 relaxation in a fixed cell, 5 runs (8 atoms, 245 k-points): from 43 s (1 step) to 71 s (2 steps) on 16 vCPUs (AMD EPYC), summing to 4.4 min.", "VASP, rVV10 single point with band energies, 3 runs (8 atoms, bands at 40 k-points): from 34 s (75 k-points) to 81 s (147 k-points) on 16 vCPUs (AMD EPYC), summing to 3.3 min.", "Together these used 2.1 vCPU-hours."]}}